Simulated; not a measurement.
{"material": "amorphous Si₀.₉Y₀.₁O₁.₉₅ on Ge", "family": "amorphous insulators on silicon, germanium and other cubic channels", "design": {"channel": "Ge", "host": "Si", "guest": "Y", "share": 0.1, "nitrogen": 0}, "what": "one periodic stack of amorphous Si₀.₉Y₀.₁O₁.₉₅ and Ge(001), with two interfaces", "formula": "Y4Ge88O104Si41", "method": "A stack is periodic, with two abrupt interfaces on Ge(001), and has no native oxide, interlayer, hydrogen or fixed charge. The insulator has just enough extra anions to take the electrons of the faces' cut bonds. The insulator was melted and quenched between the faces by the learned potential PET-MAD, with every mass set to 25 u, under restraints that keep the channel whole, its back bonds free of anions, the anions apart and the film unpolarised. Then r²SCAN relaxed it for up to about eight steps at one k-point, with the channel's inner planes held, and lined up the two sides by the potentials at their atoms. The insulator's edges are medians over 6 cells of the glass alone, which PET-MAD quenched and r²SCAN relaxed. They are from PBE0 with 1/ε∞ of exact exchange, in one snapshot of PET-MAD's zero-point and 300 K vibrations. The channel's edges are HSE06's at r²SCAN's lattice, with the valence edge raised as spin–orbit coupling raises r²SCAN's. The code is our DFT code, but for the channel's lattice and spin–orbit shift and the glass's ε∞, which are VASP's.", "check_against_measurements": {"summary": "This method failed its check, against internal photoemission from one group on 12 channels and photoemission from seven groups on silicon. Between channels, a change in the insulator's conduction edge over the channel's valence edge was 0.68 eV off (root mean square), where 0.5 was allowed and predicting no change gives 0.70. A change of insulator was 0.69 eV off for electrons, against 0.64, and 0.87 for holes, against 0.92. Without silica, both were about twice as far off as predicting no change. Against internal photoemission, the conduction edges of insulators other than silica lay 0.5 eV too low on silicon, on average, and 0.5 eV too high on germanium. Barriers for holes were 0.7 eV too high on average, and Al₂O₃'s and HfO₂'s on silicon 0.9 to 2.3 eV too high. Nine of the alloy channels weren't compared, SiGe among them. The channel's gap, which the barrier for electrons subtracts, is unchecked, as are the density, the permittivity and the bonds.", "properties": {}}, "caveats": ["The potential feels no long-range field, and it sets where the ions near the interface end up, and so the interface's dipole. Melting eight pairs again in r²SCAN moved their mean barriers by up to 0.7 eV, and the standard errors leave that out.", "A stack has a gap if r²SCAN gives it over 0.3 eV at its one k-point. The others are averaged in, and the mean is unsound if they are the majority.", "By our own rule, a cell is partly crystallised if its cations' strongest Bragg peak is over half a perfect crystal's. Glassy ones have 0.15 to 0.4 of it, and some lie between.", "The hybrid's gaps of these glasses can miss those of real films by about 2 eV either way. Silica's is 9.9 eV against a measured 8.9 (Afanas'ev and Stesmans, 2000)."], "this_stack": {"electron_barrier_ev": 3.403, "hole_barrier_ev": 4.837, "r2scan_gap_at_one_k_point_ev": 0.516}, "mean_of_all_stacks": {"electron_barrier_ev": 4.234, "hole_barrier_ev": 4.007, "percent_with_a_gap": 60.0}, "partly_crystallised": false, "strongest_bragg_peak_of_the_cations": 0.202, "mean_atom_of_the_channel_faces": {"bonds_to_insulator_anions": 2.0, "bonds_to_insulator_cations": 0.0, "bonds_along_the_face": 0.0, "share_with_under_four_bonds": 0.062}, "largest_force_left_ev_angstrom": 0.114, "quench_ps": 13.8, "structure_from_learned_potential": {"lattice_angstrom": [[11.361, 0.0, 0.0], [0.0, 11.361, 0.0], [0.0, 0.0, 33.215]], "sites_fractional": [["Ge", 0.0308, 0.0304, 0.4352], ["Ge", 0.2295, 0.2323, 0.4123], ["Ge", 0.0571, 0.5158, 0.4422], ["Ge", 0.2293, 0.7626, 0.4345], ["Ge", 0.527, 0.0248, 0.4212], ["Ge", 0.7393, 0.2325, 0.4153], ["Ge", 0.5161, 0.514, 0.4357], ["Ge", 0.7122, 0.741, 0.4342], ["Ge", 0.1171, 0.3861, 0.3819], ["Ge", 0.3789, 0.1195, 0.3788], ["Ge", 0.1201, 0.8865, 0.3865], ["Ge", 0.3738, 0.6339, 0.3928], ["Ge", 0.6208, 0.3868, 0.3852], ["Ge", 0.8929, 0.1189, 0.3837], ["Ge", 0.6248, 0.8706, 0.3824], ["Ge", 0.8807, 0.6268, 0.3987], ["Ge", 0.9979, 0.2549, 0.3406], ["Ge", 0.2494, 0.9945, 0.3408], ["Ge", 0.9965, 0.7493, 0.3469], ["Ge", 0.2555, 0.5081, 0.3442], ["Ge", 0.5015, 0.2547, 0.3413], ["Ge", 0.7541, 0.9986, 0.3424], ["Ge", 0.4954, 0.7469, 0.3432], ["Ge", 0.7592, 0.5083, 0.3462], ["Ge", 0.125, 0.125, 0.2993], ["Ge", 0.375, 0.375, 0.2993], ["Ge", 0.125, 0.625, 0.2993], ["Ge", 0.375, 0.875, 0.2993], ["Ge", 0.625, 0.125, 0.2993], ["Ge", 0.875, 0.375, 0.2993], ["Ge", 0.625, 0.625, 0.2993], ["Ge", 0.875, 0.875, 0.2993], ["Ge", 0.0, 0.0, 0.2565], ["Ge", 0.25, 0.25, 0.2565], ["Ge", 0.0, 0.5, 0.2565], ["Ge", 0.25, 0.75, 0.2565], ["Ge", 0.5, 0.0, 0.2565], ["Ge", 0.75, 0.25, 0.2565], ["Ge", 0.5, 0.5, 0.2565], ["Ge", 0.75, 0.75, 0.2565], ["Ge", 0.125, 0.375, 0.2138], ["Ge", 0.375, 0.125, 0.2138], ["Ge", 0.125, 0.875, 0.2138], ["Ge", 0.375, 0.625, 0.2138], ["Ge", 0.625, 0.375, 0.2138], ["Ge", 0.875, 0.125, 0.2138], ["Ge", 0.625, 0.875, 0.2138], ["Ge", 0.875, 0.625, 0.2138], ["Ge", 0.0, 0.25, 0.171], ["Ge", 0.25, 0.0, 0.171], ["Ge", 0.0, 0.75, 0.171], ["Ge", 0.25, 0.5, 0.171], ["Ge", 0.5, 0.25, 0.171], ["Ge", 0.75, 0.0, 0.171], ["Ge", 0.5, 0.75, 0.171], ["Ge", 0.75, 0.5, 0.171], ["Ge", 0.125, 0.125, 0.1283], ["Ge", 0.375, 0.375, 0.1283], ["Ge", 0.125, 0.625, 0.1283], ["Ge", 0.375, 0.875, 0.1283], ["Ge", 0.625, 0.125, 0.1283], ["Ge", 0.875, 0.375, 0.1283], ["Ge", 0.625, 0.625, 0.1283], ["Ge", 0.875, 0.875, 0.1283], ["Ge", 0.9998, 0.9987, 0.0873], ["Ge", 0.2539, 0.2514, 0.084], ["Ge", 0.0025, 0.4972, 0.082], ["Ge", 0.2619, 0.738, 0.0865], ["Ge", 0.5058, 0.9892, 0.0856], ["Ge", 0.7597, 0.2466, 0.087], ["Ge", 0.5024, 0.4975, 0.0839], ["Ge", 0.7515, 0.7494, 0.0828], ["Ge", 0.135, 0.3759, 0.0369], ["Ge", 0.3835, 0.1173, 0.0459], ["Ge", 0.1312, 0.8696, 0.0514], ["Ge", 0.3976, 0.635, 0.0385], ["Ge", 0.645, 0.3754, 0.0452], ["Ge", 0.8809, 0.1231, 0.0441], ["Ge", 0.6212, 0.8657, 0.0376], ["Ge", 0.8772, 0.6254, 0.0384], ["Ge", 0.0312, 0.2155, 0.0011], ["Ge", 0.2357, 0.0034, 0.0082], ["Ge", 0.0319, 0.7436, 0.0041], ["Ge", 0.2489, 0.5264, 0.9935], ["Ge", 0.5404, 0.2223, 0.0108], ["Ge", 0.7424, 0.0162, 0.0013], ["Ge", 0.541, 0.7299, 0.9806], ["Ge", 0.7373, 0.5143, 0.9957], ["O", 0.6218, 0.3469, 0.5887], ["Si", 0.0775, 0.916, 0.5842], ["Si", 0.5732, 0.9348, 0.7124], ["O", 0.874, 0.4203, 0.7349], ["Si", 0.4673, 0.7499, 0.554], ["O", 0.3171, 0.3422, 0.4366], ["O", 0.3171, 0.3161, 0.9137], ["O", 0.3326, 0.8036, 0.644], ["Y", 0.3493, 0.2929, 0.6591], ["O", 0.4977, 0.1942, 0.5441], ["O", 0.1822, 0.6168, 0.7943], ["O", 0.4608, 0.1551, 0.7865], ["O", 0.3509, 0.7594, 0.7975], ["O", 0.4894, 0.965, 0.8271], ["Si", 0.2389, 0.4264, 0.9009], ["O", 0.4026, 0.2503, 0.7163], ["O", 0.4507, 0.9389, 0.9056], ["O", 0.7227, 0.8469, 0.4731], ["Si", 0.1825, 0.4162, 0.5242], ["O", 0.2694, 0.5276, 0.5332], ["O", 0.3631, 0.013, 0.5284], ["O", 0.701, 0.2605, 0.8544], ["Si", 0.6557, 0.8762, 0.5154], ["O", 0.987, 0.6211, 0.7492], ["O", 0.5892, 0.3208, 0.757], ["O", 0.5178, 0.6691, 0.653], ["O", 0.6584, 0.8777, 0.8767], ["O", 0.5832, 0.7212, 0.7892], ["Si", 0.5852, 0.311, 0.8762], ["O", 0.3317, 0.7891, 0.5482], ["Si", 0.4809, 0.077, 0.5086], ["O", 0.2173, 0.172, 0.6514], ["O", 0.2783, 0.3149, 0.5123], ["O", 0.0281, 0.8276, 0.9579], ["O", 0.6393, 0.0574, 0.7019], ["O", 0.4602, 0.3052, 0.9743], ["O", 0.923, 0.2591, 0.8773], ["Si", 0.2277, 0.7197, 0.6281], ["Si", 0.8171, 0.8382, 0.5915], ["Si", 0.4966, 0.5547, 0.6806], ["O", 0.7576, 0.6237, 0.7471], ["O", 0.0498, 0.436, 0.7895], ["Si", 0.8662, 0.5788, 0.632], ["O", 0.0201, 0.267, 0.6254], ["Si", 0.2138, 0.5274, 0.6807], ["Si", 0.6326, 0.6898, 0.7452], ["O", 0.0102, 0.1061, 0.6825], ["Si", 0.0835, 0.1432, 0.6423], ["O", 0.8375, 0.7041, 0.6114], ["O", 0.4435, 0.1873, 0.4756], ["O", 0.7387, 0.8278, 0.5513], ["O", 0.0998, 0.3969, 0.9033], ["O", 0.0728, 0.0205, 0.7534], ["Si", 0.1466, 0.9801, 0.7922], ["O", 0.2781, 0.4566, 0.8554], ["Si", 0.6673, 0.3814, 0.6335], ["Si", 0.4548, 0.2768, 0.76], ["O", 0.1423, 0.6431, 0.4528], ["O", 0.9439, 0.8815, 0.5757], ["O", 0.6229, 0.6197, 0.4521], ["O", 0.3969, 0.3942, 0.5864], ["O", 0.4826, 0.9784, 0.4678], ["O", 0.6006, 0.5863, 0.989], ["Si", 0.3341, 0.9912, 0.9254], ["Si", 0.4729, 0.7986, 0.6397], ["O", 0.2163, 0.7255, 0.8644], ["O", 0.6985, 0.6433, 0.8908], ["Si", 0.2189, 0.7379, 0.8165], ["Si", 0.8729, 0.5664, 0.7271], ["O", 0.4827, 0.346, 0.8461], ["O", 0.1293, 0.1, 0.9865], ["O", 0.5217, 0.9103, 0.6659], ["O", 0.4193, 0.7179, 0.9498], ["O", 0.4526, 0.5569, 0.8187], ["Si", 0.0284, 0.2741, 0.909], ["O", 0.5592, 0.4383, 0.6617], ["O", 0.0956, 0.046, 0.8321], ["O", 0.5434, 0.7861, 0.5161], ["O", 0.5289, 0.2115, 0.9051], ["O", 0.357, 0.1169, 0.9448], ["O", 0.996, 0.9784, 0.9005], ["O", 0.8628, 0.3086, 0.8025], ["O", 0.1235, 0.3859, 0.568], ["Si", 0.426, 0.0191, 0.7871], ["Si", 0.3896, 0.4327, 0.8253], ["O", 0.1677, 0.4967, 0.7249], ["Y", 0.7189, 0.2306, 0.7241], ["O", 0.2597, 0.8528, 0.4764], ["O", 0.1307, 0.8009, 0.6081], ["Si", 0.9575, 0.3483, 0.7688], ["O", 0.6466, 0.1225, 0.4334], ["O", 0.1756, 0.4242, 0.6482], ["O", 0.0314, 0.2476, 0.7466], ["Y", 0.2469, 0.7327, 0.9271], ["O", 0.3584, 0.51, 0.6818], ["O", 0.3631, 0.3693, 0.7829], ["O", 0.4802, 0.1998, 0.6218], ["O", 0.5413, 0.5964, 0.7243], ["O", 0.8174, 0.4588, 0.8659], ["Si", 0.926, 0.9005, 0.933], ["O", 0.2842, 0.6041, 0.6056], ["O", 0.0764, 0.0358, 0.6104], ["O", 0.476, 0.9518, 0.747], ["O", 0.5159, 0.8193, 0.5942], ["O", 0.7089, 0.2615, 0.6568], ["Si", 0.3845, 0.316, 0.4788], ["O", 0.4801, 0.7526, 0.8601], ["Si", 0.2774, 0.9003, 0.5223], ["O", 0.1492, 0.6523, 0.9839], ["O", 0.7971, 0.4991, 0.9462], ["O", 0.9633, 0.9765, 0.4752], ["Si", 0.0705, 0.3951, 0.6132], ["O", 0.8532, 0.1121, 0.741], ["Y", 0.6393, 0.0718, 0.6351], ["O", 0.4725, 0.6083, 0.5619], ["O", 0.6464, 0.8147, 0.7216], ["O", 0.6394, 0.1255, 0.9843], ["Si", 0.1005, 0.5472, 0.7645], ["O", 0.8528, 0.8015, 0.9091], ["O", 0.6567, 0.7937, 0.9508], ["Si", 0.7131, 0.7776, 0.9065], ["O", 0.982, 0.5073, 0.6155], ["O", 0.976, 0.2645, 0.9543], ["Si", 0.4185, 0.2403, 0.9337], ["O", 0.2855, 0.9162, 0.9645], ["O", 0.1397, 0.145, 0.4443], ["Si", 0.1074, 0.0415, 0.8801], ["Si", 0.5197, 0.8885, 0.8664], ["O", 0.8816, 0.5966, 0.6802], ["O", 0.6088, 0.0105, 0.5256], ["O", 0.7561, 0.9333, 0.6211], ["Si", 0.3573, 0.5302, 0.5714], ["O", 0.4771, 0.4289, 0.4799], ["O", 0.2293, 0.9734, 0.8928], ["O", 0.0838, 0.4412, 0.4898], ["O", 0.1214, 0.1712, 0.8986], ["Si", 0.7339, 0.5099, 0.902], ["O", 0.6182, 0.4261, 0.903], ["O", 0.1711, 0.6564, 0.668], ["Si", 0.4665, 0.6958, 0.8157], ["O", 0.1534, 0.9315, 0.5436], ["O", 0.2851, 0.0092, 0.7882], ["O", 0.7597, 0.4856, 0.6274], ["O", 0.2624, 0.5282, 0.9355], ["Si", 0.9897, 0.1161, 0.7307], ["Si", 0.4959, 0.2805, 0.5812], ["O", 0.8404, 0.98, 0.9609], ["O", 0.1334, 0.8401, 0.7993], ["Si", 0.8277, 0.3237, 0.8494]]}, "structure_after_r2scan": {"lattice_angstrom": [[11.361, 0.0, 0.0], [0.0, 11.361, 0.0], [0.0, 0.0, 33.215]], "sites_fractional": [["Ge", 0.0297, 0.0223, 0.4335], ["Ge", 0.2226, 0.2286, 0.411], ["Ge", 0.0501, 0.5123, 0.4388], ["Ge", 0.2247, 0.7562, 0.4316], ["Ge", 0.5193, 0.0195, 0.4198], ["Ge", 0.7273, 0.2249, 0.4102], ["Ge", 0.5111, 0.5119, 0.4349], ["Ge", 0.7075, 0.737, 0.4331], ["Ge", 0.1132, 0.3828, 0.3804], ["Ge", 0.3744, 0.1186, 0.3788], ["Ge", 0.1192, 0.883, 0.3851], ["Ge", 0.3721, 0.6321, 0.3928], ["Ge", 0.615, 0.3875, 0.3842], ["Ge", 0.8905, 0.1176, 0.3843], ["Ge", 0.622, 0.8679, 0.3819], ["Ge", 0.8779, 0.6267, 0.3991], ["Ge", 0.994, 0.2515, 0.3396], ["Ge", 0.2478, 0.9929, 0.3398], ["Ge", 0.9951, 0.7473, 0.3457], ["Ge", 0.254, 0.506, 0.3438], ["Ge", 0.4987, 0.2513, 0.3406], ["Ge", 0.7518, 0.9979, 0.3421], ["Ge", 0.4933, 0.7444, 0.3422], ["Ge", 0.7579, 0.5073, 0.3457], ["Ge", 0.125, 0.125, 0.2993], ["Ge", 0.375, 0.375, 0.2993], ["Ge", 0.125, 0.625, 0.2993], ["Ge", 0.375, 0.875, 0.2993], ["Ge", 0.625, 0.125, 0.2993], ["Ge", 0.875, 0.375, 0.2993], ["Ge", 0.625, 0.625, 0.2993], ["Ge", 0.875, 0.875, 0.2993], ["Ge", 0.0, 0.0, 0.2565], ["Ge", 0.25, 0.25, 0.2565], ["Ge", 0.0, 0.5, 0.2565], ["Ge", 0.25, 0.75, 0.2565], ["Ge", 0.5, 0.0, 0.2565], ["Ge", 0.75, 0.25, 0.2565], ["Ge", 0.5, 0.5, 0.2565], ["Ge", 0.75, 0.75, 0.2565], ["Ge", 0.125, 0.375, 0.2138], ["Ge", 0.375, 0.125, 0.2138], ["Ge", 0.125, 0.875, 0.2138], ["Ge", 0.375, 0.625, 0.2138], ["Ge", 0.625, 0.375, 0.2138], ["Ge", 0.875, 0.125, 0.2138], ["Ge", 0.625, 0.875, 0.2138], ["Ge", 0.875, 0.625, 0.2138], ["Ge", 0.0, 0.25, 0.171], ["Ge", 0.25, 0.0, 0.171], ["Ge", 0.0, 0.75, 0.171], ["Ge", 0.25, 0.5, 0.171], ["Ge", 0.5, 0.25, 0.171], ["Ge", 0.75, 0.0, 0.171], ["Ge", 0.5, 0.75, 0.171], ["Ge", 0.75, 0.5, 0.171], ["Ge", 0.125, 0.125, 0.1283], ["Ge", 0.375, 0.375, 0.1283], ["Ge", 0.125, 0.625, 0.1283], ["Ge", 0.375, 0.875, 0.1283], ["Ge", 0.625, 0.125, 0.1283], ["Ge", 0.875, 0.375, 0.1283], ["Ge", 0.625, 0.625, 0.1283], ["Ge", 0.875, 0.875, 0.1283], ["Ge", 0.9996, 0.999, 0.0875], ["Ge", 0.2548, 0.2499, 0.0841], ["Ge", 0.0034, 0.4963, 0.0828], ["Ge", 0.2603, 0.7389, 0.0861], ["Ge", 0.5051, 0.9892, 0.0852], ["Ge", 0.7576, 0.2485, 0.0869], ["Ge", 0.5013, 0.4982, 0.0839], ["Ge", 0.7506, 0.7499, 0.0831], ["Ge", 0.1339, 0.3743, 0.0376], ["Ge", 0.3812, 0.1147, 0.0441], ["Ge", 0.1294, 0.8706, 0.05], ["Ge", 0.3978, 0.6369, 0.0382], ["Ge", 0.6414, 0.3756, 0.0439], ["Ge", 0.8789, 0.1228, 0.0445], ["Ge", 0.623, 0.8672, 0.0371], ["Ge", 0.8758, 0.6228, 0.0392], ["Ge", 0.0268, 0.218, 0.0029], ["Ge", 0.2297, 0.0044, 0.0054], ["Ge", 0.0272, 0.7415, 0.0048], ["Ge", 0.2459, 0.5283, 0.9962], ["Ge", 0.539, 0.2206, 0.0097], ["Ge", 0.7433, 0.0175, 0.0006], ["Ge", 0.5395, 0.7345, 0.9821], ["Ge", 0.7359, 0.5165, 0.9949], ["O", 0.6008, 0.3463, 0.587], ["Si", 0.0549, 0.9119, 0.5807], ["Si", 0.55, 0.9332, 0.7093], ["O", 0.8558, 0.4196, 0.7355], ["Si", 0.4469, 0.7468, 0.5515], ["O", 0.3104, 0.3394, 0.4352], ["O", 0.3026, 0.3077, 0.915], ["O", 0.3075, 0.8033, 0.6396], ["Y", 0.3273, 0.2912, 0.6587], ["O", 0.4807, 0.1845, 0.5455], ["O", 0.1548, 0.6268, 0.7955], ["O", 0.4506, 0.1512, 0.7845], ["O", 0.3291, 0.7654, 0.796], ["O", 0.4714, 0.9594, 0.8245], ["Si", 0.2311, 0.4239, 0.9034], ["O", 0.3665, 0.2464, 0.717], ["O", 0.4378, 0.9298, 0.9034], ["O", 0.7079, 0.8435, 0.4723], ["Si", 0.1684, 0.4125, 0.5216], ["O", 0.2533, 0.5255, 0.5303], ["O", 0.346, 0.0079, 0.5261], ["O", 0.6909, 0.2647, 0.8532], ["Si", 0.6373, 0.8688, 0.514], ["O", 0.9642, 0.6232, 0.7489], ["O", 0.5608, 0.3235, 0.7519], ["O", 0.4912, 0.6687, 0.6502], ["O", 0.6435, 0.8745, 0.8734], ["O", 0.5618, 0.7213, 0.7856], ["Si", 0.5769, 0.317, 0.8755], ["O", 0.3109, 0.7844, 0.5456], ["Si", 0.4659, 0.0718, 0.5077], ["O", 0.201, 0.1699, 0.6444], ["O", 0.2678, 0.3135, 0.5106], ["O", 0.0128, 0.8165, 0.9577], ["O", 0.6185, 0.0544, 0.6987], ["O", 0.4594, 0.3034, 0.9726], ["O", 0.9069, 0.2693, 0.8808], ["Si", 0.2037, 0.7162, 0.6245], ["Si", 0.7976, 0.8332, 0.5893], ["Si", 0.4728, 0.554, 0.678], ["O", 0.735, 0.6219, 0.742], ["O", 0.0355, 0.4386, 0.7881], ["Si", 0.8489, 0.5746, 0.6302], ["O", 0.0001, 0.2625, 0.6218], ["Si", 0.191, 0.5277, 0.6792], ["Si", 0.6104, 0.6888, 0.7416], ["O", 0.0018, 0.1067, 0.681], ["Si", 0.0659, 0.1399, 0.6387], ["O", 0.8226, 0.7024, 0.611], ["O", 0.4359, 0.1862, 0.476], ["O", 0.715, 0.8144, 0.5505], ["O", 0.0905, 0.4017, 0.9055], ["O", 0.0513, 0.0226, 0.7532], ["Si", 0.1278, 0.9891, 0.7922], ["O", 0.2707, 0.4577, 0.8581], ["Si", 0.6461, 0.3815, 0.6317], ["Si", 0.4297, 0.2736, 0.759], ["O", 0.142, 0.6338, 0.4496], ["O", 0.9211, 0.8788, 0.5711], ["O", 0.6219, 0.6134, 0.4506], ["O", 0.3764, 0.3915, 0.585], ["O", 0.4718, 0.9763, 0.4665], ["O", 0.6025, 0.5902, 0.9859], ["Si", 0.3247, 0.9935, 0.9218], ["Si", 0.448, 0.7983, 0.6364], ["O", 0.2059, 0.7318, 0.8653], ["O", 0.6873, 0.6462, 0.8919], ["Si", 0.1996, 0.7457, 0.8175], ["Si", 0.8545, 0.5643, 0.7255], ["O", 0.4814, 0.3628, 0.8444], ["O", 0.1246, 0.105, 0.9859], ["O", 0.4965, 0.9096, 0.663], ["O", 0.4154, 0.7223, 0.9518], ["O", 0.4225, 0.5587, 0.8112], ["Si", 0.0146, 0.2816, 0.9117], ["O", 0.537, 0.438, 0.6594], ["O", 0.0783, 0.0623, 0.831], ["O", 0.5228, 0.7808, 0.5132], ["O", 0.5156, 0.2142, 0.9014], ["O", 0.3612, 0.1103, 0.9453], ["O", 0.0032, 0.9681, 0.9003], ["O", 0.8574, 0.3057, 0.8036], ["O", 0.1095, 0.3836, 0.5659], ["Si", 0.408, 0.0171, 0.7851], ["Si", 0.374, 0.4332, 0.8249], ["O", 0.1508, 0.5071, 0.7247], ["Y", 0.6938, 0.2291, 0.7216], ["O", 0.2437, 0.8506, 0.4738], ["O", 0.1051, 0.7937, 0.6037], ["Si", 0.944, 0.3486, 0.7681], ["O", 0.6393, 0.1182, 0.4315], ["O", 0.15, 0.4217, 0.6479], ["O", 0.0191, 0.2507, 0.7448], ["Y", 0.2458, 0.7269, 0.928], ["O", 0.3356, 0.5076, 0.6792], ["O", 0.3395, 0.358, 0.7856], ["O", 0.4618, 0.2008, 0.6221], ["O", 0.5169, 0.5966, 0.7215], ["O", 0.8046, 0.4655, 0.8639], ["Si", 0.9211, 0.8986, 0.932], ["O", 0.2604, 0.5993, 0.6029], ["O", 0.0512, 0.0292, 0.6084], ["O", 0.4538, 0.9497, 0.7443], ["O", 0.4938, 0.8192, 0.5914], ["O", 0.6889, 0.2621, 0.6548], ["Si", 0.3758, 0.3147, 0.4776], ["O", 0.4655, 0.7461, 0.857], ["Si", 0.2585, 0.8968, 0.5198], ["O", 0.1455, 0.6514, 0.9846], ["O", 0.7961, 0.5019, 0.945], ["O", 0.9592, 0.9642, 0.4722], ["Si", 0.0515, 0.3913, 0.6105], ["O", 0.8372, 0.1218, 0.7373], ["Y", 0.6192, 0.0686, 0.6316], ["O", 0.453, 0.606, 0.5609], ["O", 0.6238, 0.8131, 0.7177], ["O", 0.6384, 0.1248, 0.983], ["Si", 0.0806, 0.5539, 0.7644], ["O", 0.8413, 0.8101, 0.9058], ["O", 0.6481, 0.8039, 0.9497], ["Si", 0.7023, 0.7825, 0.9054], ["O", 0.9604, 0.5016, 0.6112], ["O", 0.9663, 0.2722, 0.9573], ["Si", 0.4117, 0.2379, 0.9332], ["O", 0.2628, 0.9184, 0.9586], ["O", 0.1357, 0.1393, 0.4434], ["Si", 0.0988, 0.0505, 0.8788], ["Si", 0.5048, 0.8824, 0.8636], ["O", 0.8721, 0.5853, 0.6783], ["O", 0.5922, 0.0032, 0.5256], ["O", 0.7364, 0.9307, 0.6183], ["Si", 0.3376, 0.5272, 0.5693], ["O", 0.4699, 0.4262, 0.4789], ["O", 0.2315, 0.9994, 0.8855], ["O", 0.0707, 0.4355, 0.4868], ["O", 0.1022, 0.176, 0.9004], ["Si", 0.7264, 0.5136, 0.9021], ["O", 0.6131, 0.4262, 0.9045], ["O", 0.1488, 0.6554, 0.665], ["Si", 0.4447, 0.6963, 0.812], ["O", 0.1349, 0.9301, 0.5413], ["O", 0.2665, 0.0153, 0.7861], ["O", 0.7377, 0.4869, 0.626], ["O", 0.2617, 0.523, 0.9381], ["Si", 0.975, 0.1204, 0.7286], ["Si", 0.4753, 0.2777, 0.5805], ["O", 0.8404, 0.9844, 0.9593], ["O", 0.1143, 0.851, 0.8026], ["Si", 0.8175, 0.3286, 0.8496]]}, "definitions": "The barrier for holes is the channel's valence edge less the insulator's, and that for electrons is the insulator's conduction edge less the channel's. By our own rule, the glass's valence edge passes over one filled level for every 20 anions, which in oxides usually puts it 0.2 to 0.7 eV under the highest, and with nitrogen can put it further. Its conduction edge passes over up to as many empty levels that are spread over fewer than ten atoms.", "run_times": ["r²SCAN and HSE06 on the channel's crystal in our DFT code (8 atoms): 44 s on 16 vCPUs (Intel Xeon).", "melt, quench and vibrations of the glass with PET-MAD, 6 runs (115 atoms): 2,351 to 2,452 s each on 4 vCPUs (AMD EPYC).", "r²SCAN relaxation of the glass in our DFT code, 6 runs (115 atoms): 103 to 440 s each on 16 vCPUs (AMD EPYC).", "levels of the glass in our DFT code, once with HSE06 and twice with dielectric-dependent PBE0, 6 runs (115 atoms): 226 to 365 s each on 16 vCPUs (AMD EPYC).", "melt and quench of the insulator on the channel with PET-MAD, 10 runs (237 atoms): 557 to 1,557 s each on 16 vCPUs (AMD EPYC, Intel Xeon).", "r²SCAN relaxation of the stack in our DFT code, 10 runs (237 atoms): 223 to 497 s each on 16 vCPUs (AMD EPYC, Intel Xeon)."]}